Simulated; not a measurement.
{"formula": "Co2Ta9S6", "space_group": "P-62m", "property": "magnetic moments under pressure", "method": {"name": "r²SCAN, from cells of slightly less and more volume with the shape and atoms relaxed, at 0 K", "program": "dft", "known_error": "In our tests of r²SCAN on three strongly magnetic metals, the net moment's fall with pressure was within 12% of the measured one in two of them, but three times too small in YFe₂, and in 29 crystals whose d ln m/d ln V was 1 or more, another meta-GGA found no magnetic order in half, and typically differed by a factor of two in the rest."}, "notes": ["The values leave out spin–orbit coupling.", "The remaining notes are on the crystal's structure and ground state.", "r²SCAN can give a metal moments that are too large, or that the real one lacks, and can choose the wrong order."], "structure": {"cell": {"a": 10.294, "c": 6.602}, "sites": [["Co", "4h", "1/3", "2/3", 0.2244], ["Ta", "6i", 0.4566, 0, 0.2513], ["Ta", "6j", 0.1927, 0.7387, 0], ["Ta", "6k", 0.2102, 0.7398, 0.5], ["S", "3f", 0.2737, 0, 0], ["S", "3g", 0.2741, 0, 0.5], ["S", "6i", 0.703, 0, 0.2602]], "relaxed_in": "r²SCAN", "starting_structure": "a measured one from the Crystallography Open Database"}, "values": {"log_moment_slope_with_log_volume": 1.83, "hydrostatic_bulk_modulus_GPa": 137}, "ground_state": {"method": "r²SCAN", "program": "dft", "energy_above_hull_meV_per_atom": 0, "magnetic_order": "antiferromagnetic"}, "notes_on_the_results": {"notes": ["With 2% less and more volume (steps of 0.02 in ln V), and the shape and atoms relaxed, in the same magnetic order, the pressure changes by +2.86 and −2.62 GPa, which is a bulk modulus of 137 GPa. Each 1% of volume changes a by 0.38% and c by 0.24%.", "The integral of the spin density's size, which is 0.13 μB per atom, changes by −3.46% when squeezed and by +3.85% when stretched, so d ln m/d ln V is 1.83."]}, "run_times": {"this_property": ["r²SCAN relaxation in a fixed cell, 7 runs (34 atoms, 200 k-points, spin-polarised): from 3.2 min (3 steps) to 7.8 min (6 steps) on 16 vCPUs (AMD EPYC), summing to 35 min."]}}